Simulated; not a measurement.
{"formula": "RbK3(SeO3)2", "space_group": "P-3", "property": "Bader charges", "method": {"name": "r²SCAN, with Bader's analysis of the density", "program": "our DFT code", "known_error": "In our tests on over 100 crystals, our DFT code's and VASP's mean charges of an element differed by 0.01 e in the median, and by about 0.3 e at most, in perchlorates, where our DFT code's match a calculation with all the electrons."}, "notes": ["A Bader charge is not an oxidation state: in a salt it's usually smaller, and in an alloy it also counts how the atoms share the space.", "Our own script averages the atoms' charges, and gives any maximum of the density on a bond between two like atoms of a non-metal or metalloid to those atoms.", "The remaining notes are on the crystal's structure and ground state.", "The gap in r²SCAN is typically 20 to 30% too narrow, by our tests."], "structure": {"cell": {"a": 6.193, "c": 7.2}, "sites": [["Rb", "1a", 0, 0, 0], ["K", "1b", 0, 0, 0.5], ["K", "2d", "1/3", "2/3", 0.3639], ["Se", "2d", "1/3", "2/3", 0.8223], ["O", "6g", 0.1292, 0.3915, 0.7212]], "relaxed_in": "r²SCAN", "starting_structure": "a calculated one, made by putting other elements into a structure from the Materials Project or the Crystallography Open Database and relaxing it with the learned potential PET-OMat"}, "values": {"mean_charges_e": {"Rb": 0.86, "K": 0.87, "Se": 1.93, "O": -1.22}, "mean_basin_volumes_Å3": {"Rb": 26.7, "K": 20.2, "Se": 20.5, "O": 18.5}}, "ground_state": {"method": "r²SCAN", "program": "our DFT code", "energy_above_hull_meV_per_atom": 11, "magnetic_order": "none"}, "run_times": {"this_property": ["Our DFT code, r²SCAN single point with Bader charges (12 atoms, 180 k-points): 26 s on 4 vCPUs (Intel Xeon)."]}}